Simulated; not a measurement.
{"formula": "Y12Co6Au", "space_group": "Im-3", "property": "magnetic ground state among collinear orders", "method": {"name": "r²SCAN", "program": "dft", "known_error": "On metals of V to Ni other than oxides and halides in our tests, it told rightly whether a magnet has a net moment or is an antiferromagnet in 82 of 96, made strong magnets' net moments 14% too large on average, and gave moments to 13 of 22 that have no magnetic order. Its competing phases and elements may have used any of our builds. Put on one zero, their energies agreed within 0.13 meV per atom in nine of ten, but about one magnetic run in fifty ended in another state."}, "notes": ["The moments are spins alone, and a site's is that within a sphere whose radius is about 0.4 of its atom's shortest bond.", "The values with spin–orbit coupling rest on a further run, with no atom moved and the spins started along c. All the others leave it out.", "The polarisation is averaged over about 0.1 eV.", "Moments that are too large can reverse the polarisation's sign, as they do in iron.", "r²SCAN puts the magnetic metals Cr, Fe and Co too low in energy beside many of their compounds, so one that has been made can seem unstable, most of all where that element is among its competing phases.", "In our tests r²SCAN made most magnetic metals' net moments too large, a few by over half. A weak moment can be several times too large, and even a large one may not be real."], "caution": "Some of these results are doubtful; see the notes after them.", "values": {"magnetic_order": "ferrimagnetic", "kind_of_order_is_decided_in_this_method": true, "net_moment_μB_per_formula_unit": 0.78, "magnetisation_T": 0.02, "site_moments_μB": {"Y": 0.15, "Co": -0.92, "Au": 0.16}, "spin_polarisation_at_fermi_level_percent": 31, "with_spin_orbit": {"sizes_of_spin_moments_μB": {"Co": 0.91, "Au": 0.13}, "net_spin_moment_μB_per_formula_unit": 0.56}, "without_it_on_the_same_k_points": {"sizes_of_spin_moments_μB": {"Co": 0.91, "Au": 0.17}, "net_spin_moment_μB_per_formula_unit": 0.96}, "list_of_orders": [{"order": "parallel spins on Co", "energy_meV_per_magnetic_atom": 0}, {"order": "spins opposed in 1/3 of the Co–Co pairs at 3.90 Å", "energy_meV_per_magnetic_atom": 10.6}, {"order": "spins opposed in 2/3 of the Co–Co pairs at 3.90 Å", "energy_meV_per_magnetic_atom": 17.3}, {"order": "spins opposed in all of the Co–Co pairs at 3.90 Å", "energy_meV_per_magnetic_atom": 20}]}, "structure": {"cell": {"a": 9.66}, "sites": [["Y", "24g", 0, 0.1916, 0.3002], ["Co", "12e", 0.1118, 0, 0.5], ["Au", "2a", 0, 0, 0]], "relaxed_in": "r²SCAN", "starting_structure": "a calculated one from the Alexandria database"}, "ground_state": {"method": "r²SCAN", "program": "dft", "energy_above_hull_meV_per_atom": 52}, "notes_on_the_results": {"notes": ["By their coarse meshes of k-points, the list's energies can be several meV off.", "The sites' moments are largely cancelled by an opposed spin that is spread over the other atoms and between them.", "This is the lowest state found from seven collinear starts. The list's distances and energies, per Co, are from rougher runs with fewer k-points, on the structure relaxed from parallel spins. With the two compared states relaxed and with the full k-points, the best other state whose large spins aren't parallel lies 8.2 meV per Co higher. The list leaves out the state without moments, which lies at +40.", "It isn't a half-metal: the majority spin has a gap of 0.10 eV, but the Fermi level lies 0.18 eV below it."]}}